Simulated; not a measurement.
{"formula": "Na5GaO4", "space_group": "Pbca", "property": "relaxed structure and formation energy", "method": {"name": "r²SCAN", "program": "dft", "known_error": "On oxides and halides in our tests, it missed measured formation enthalpies by 0.07 eV per atom and volumes by 1% on average. Its competing phases and elements may have used any of our builds. Put on one zero, their energies agreed within 0.13 meV per atom in nine of ten, but about one magnetic run in fifty ended in another state."}, "notes": ["A learned potential took the relaxation's first steps, and DFT finished it. No distortion of lower symmetry was looked for, except any that an order of spins or orbitals brings, so the crystal may be unstable against one.", "The hull is built from a list of measured and predicted phases of these elements, in the same method. Most of those were relaxed by a learned potential and then loosely by DFT, which in a few left the potential's cell as it was.", "A label such as Na1 counts that element's sites, in the structure's order.", "The formation energy is relative to bcc Na, α-Ga and O₂ molecules.", "The gap in r²SCAN is typically 20 to 30% too narrow, by our tests."], "structure": {"cell": {"a": 5.91, "b": 17.92, "c": 10.229}, "sites": [["Na", "8c", 0.0736, 0.1393, 0.2006], ["Na", "8c", 0.0802, 0.0649, 0.9399], ["Na", "8c", 0.0895, 0.502, 0.1624], ["Na", "8c", 0.1086, 0.7491, 0.5828], ["Na", "8c", 0.1096, 0.6713, 0.8285], ["Ga", "8c", 0.1727, 0.1241, 0.4602], ["O", "8c", 0.1398, 0.6205, 0.0491], ["O", "8c", 0.1964, 0.5457, 0.3695], ["O", "8c", 0.2358, 0.7118, 0.3744], ["O", "8c", 0.2399, 0.6254, 0.6359]], "relaxed_in": "r²SCAN", "before_relaxation": {"source": "a measured one from the Crystallography Open Database", "space_group": "Pbca", "cell": {"a": 5.95, "b": 18.064, "c": 10.263}, "sites": [["Na", "8c", 0.0782, 0.1382, 0.1992], ["Na", "8c", 0.0838, 0.0647, 0.9373], ["Na", "8c", 0.0924, 0.5021, 0.1618], ["Na", "8c", 0.1052, 0.7496, 0.5828], ["Na", "8c", 0.1067, 0.6724, 0.8274], ["Ga", "8c", 0.1753, 0.1239, 0.4607], ["O", "8c", 0.1353, 0.6202, 0.047], ["O", "8c", 0.1961, 0.5465, 0.3691], ["O", "8c", 0.2334, 0.7106, 0.3738], ["O", "8c", 0.2353, 0.6256, 0.6354]]}}, "values": {"formation_energy_eV_per_atom": -1.704, "energy_above_hull_meV_per_atom": 0, "cohesive_energy_eV_per_atom": 3.66, "band_gap_eV": 2.99, "gap_is_direct": true, "least_direct_gap_eV": 2.99, "density_g_per_cm3": 3.05, "volume_Å3_per_atom": 13.54, "magnetic_order": "none", "dimensions_of_bonding": 3, "is_polar": false, "nearest_neighbours_Å": {"Ga–O": 1.85, "Na–O": 2.22}, "neighbours": {"Na1": "6 O at 2.32 to 2.87 Å and 1 Ga at 2.73 Å [NaO₆ octahedron, uneven bonds, angles 66 to 115°]", "Na2 and Na5": "4 O at 2.22 to 2.57 Å [NaO₄, with angles of 78 to 130°]", "Na3": "4 O at 2.35 to 2.51 Å [NaO₄, with angles of 77 to 134°]", "Na4": "5 O (4 at 2.35 to 2.41 and 1 at 3.15 Å), 2 Ga at 2.85 and 2.87 Å and 3 Na (1 at 2.87, 1 at 2.97 and 1 at 3.00 Å)", "Ga": "4 O (2 at 1.85, 1 at 1.87 and 1 at 1.88 Å) [GaO₄ tetrahedron]", "O1 and O3": "1 Ga at 1.85 to 1.88 Å and 6 Na (5 at 2.23 to 2.47 and 1 at 2.87 to 3.15 Å)", "O2": "1 Ga at 1.85 Å and 6 Na at 2.22 to 2.76 Å", "O4": "1 Ga at 1.87 Å and 5 Na at 2.27 to 2.51 Å"}, "shortest_distances_of_other_pairs_Å": {"Na–Na": 2.8}, "lowest_mixture_of_other_formulas": [{"formula": "Na8Ga2O7", "space_group": "P2_1/c", "share_of_atoms": 0.85, "formation_energy_eV_per_atom": -1.762, "structure_is_from": "the Materials Project"}, {"formula": "Na2O", "space_group": "Fm-3m", "share_of_atoms": 0.15, "formation_energy_eV_per_atom": -1.356, "structure_is_from": "the Materials Project"}], "energy_above_that_mixture_meV_per_atom": -2}, "measured": ["Measured at an unlisted temperature: a = 5.950 Å, b = 18.064 Å and c = 10.263 Å (Fink and Hoppe, Zeitschrift für anorganische und allgemeine Chemie 414, 193, 1975; COD 1536935). The relaxed volume is 1.8% smaller. In the measured cell, the relaxed fractional coordinates put every atom within 0.04 Å of its measured place.", "Measured: density 3.04 g/cm³ (orthorhombic).", "Measured: volume 13.79 Å³/atom (diffraction)."], "notes_on_the_results": {"notes": ["Through its 4 to 6 O, each Na shares faces with 0 to 4 Na and 0 to 1 Ga, edges with 1 to 3 Na and 1 to 2 Ga, and corners with 12 to 15 Na (Na–O–Na 76 to 172°) and 1 to 2 Ga. Through its 4 O, Ga shares a face with 1 Na, edges with 6 Na, and corners with 8 Na.", "Another structure of this formula, one built by analogy with a form of Na₅InO₄, in space group Pmmn, lies 1 meV per atom above the crystal, which counts as a tie, and its volume is about 3% larger.", "The relaxed crystal is itself among the listed phases, one from the Materials Project, and the Materials Project or the COD lists a sample in its space group.", "No moments survive from a start with parallel spins.", "The band gap is direct, at Γ."]}, "run_times": {"relaxation_and_ground_state": ["The learned potential PET-MAD, first guess at the structure, which DFT may not use (80 atoms): 19 s on 4 vCPUs (AMD EPYC).", "r²SCAN single point, 2 runs (80 atoms): 24 s (48 k-points) and 38 s (12 k-points, spin-polarised) on 16 vCPUs.", "r²SCAN relaxation (80 atoms, 12 k-points, 5 steps): 17 s on 16 vCPUs (AMD EPYC).", "r²SCAN single point with band energies, 2 runs (80 atoms, 12 k-points): 23 s (bands at 8 k-points) and 27 s (bands at 39 k-points) on 16 vCPUs.", "Together these used 36 vCPU-minutes."]}}